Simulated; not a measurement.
{"formula": "Ca2CoNpO6", "space_group": "P2_1/c", "property": "magnetic ordering temperature, exchange couplings and magnons", "method": {"name": "r²SCAN+U (U = 2.3 eV on Co and 1 eV on Np) fit to collinear orders' energies, with a classical Monte Carlo", "program": "The DFT code and UppASD 6.0.2", "known_error": "On oxides and fluorides with a U it was mostly too low, and came within a quarter of the measured ordering temperature for 7 of 9 in our first test but only 1 of 11 in a second, where it gave 0.1 to 2 times the measured one, and it was far too high for a ferromagnetic iodide."}, "notes": ["The couplings are from the energies of collinear orders, with the relaxed crystal held. 26 runs were made, in cells of up to 40 atoms. The k-meshes have 16 to 36 points.", "The Curie–Weiss temperature is much rougher than an ordering temperature, and can have the wrong sign where couplings compete.", "With a U the couplings and magnons may still be too strong. Classical spins order too low, which can hide that in the temperature.", "The remaining notes are on the crystal's structure and ground state.", "The ground state's moments on neptunium are the spins alone, without the orbital moments that spin–orbit coupling brings. The real moments on neptunium, and their order, may be quite different, or they may vanish.", "In our tests on oxides, the gap in r²SCAN with a U missed measured ones by 0.5 eV on average, and was about as often too wide as too narrow.", "With spin–orbit coupling a gap in r²SCAN+U is usually too narrow, so it needn't be nearer the real one than the gap without.", "r²SCAN+U can choose the wrong magnetic order, or give one to a crystal that really has none."], "caution": "Some of these results are doubtful; see the notes after them.", "structure": {"cell": {"a": 5.551, "b": 5.738, "c": 9.617, "beta": 124.24}, "sites": [["Ca", "4e", 0.2279, 0.0569, 0.7461], ["Co", "2a", 0, 0, 0], ["Np", "2d", 0.5, 0, 0.5], ["O", "4e", 0.1489, 0.199, 0.448], ["O", "4e", 0.2418, 0.7061, 0.4389], ["O", "4e", 0.3618, 0.042, 0.2528]], "relaxed_in": "r²SCAN+U (U = 2.3 eV on Co and 1 eV on Np)", "starting_structure": "a calculated one from the Alexandria database"}, "values": {"curie_temperature_K": null}, "ground_state": {"method": "r²SCAN+U", "program": "dft", "energy_above_hull_meV_per_atom": 27, "magnetic_order": "ferromagnetic"}, "notes_on_the_results": {"notes": ["Because of the f moments of Np, none of the figures below is given as a value.", "They are fitted to E = −Σ J e·e over pairs of unit vectors, so a positive J favours parallel spins. There are 16 couplings, out to 8.0 Å, which take in those of longer bonds. Of the couplings, 4 are too small to tell from none, and taken as none. The fit has no separate term for 5 bonds within that reach, the shortest at 6.89 Å, so their couplings are either missing or taken in by others. The fit misses the energies by 0.03 meV per spin, where those energies span 55 meV per spin. The spins are Co 3.0 and Np 1.0 μB, by the orders' net moments. Spin–orbit coupling is left out, and the functional describes the f moments of Np badly, so what follows may be far from the truth.", "The chief couplings in meV, each with the first atom's number of such neighbours: Co–Np +7.8 (2 at 3.98 Å), +11.0 (2 at 3.99 Å), +8.7 (2 at 3.99 Å); Co–Co +0.06 (2 at 5.55 Å), +0.06 (4 at 5.60 Å), −0.17 (4 at 5.67 Å), −0.29 (2 at 5.74 Å), +1.0 (2 at 7.95 Å), +2.2 (2 at 7.98 Å); Np–Np −0.07 (4 at 5.67 Å), −0.17 (2 at 5.74 Å), −0.10 (2 at 7.95 Å).", "All of one atom's couplings add up to: Co +60.3, Np +54.0 meV.", "In the model this order is stable against every small turn, so no spiral, canting or other order lies lower.", "In a classical Monte Carlo (UppASD) it orders at 164 K, against 222 K in mean field. The Curie–Weiss temperature is +146 K for these classical spins.", "Magnons, by UppASD's linear spin-wave theory without anisotropy: their band is 146 meV wide, and the stiffness D of ħω = Dq² is 173 meV Å², the geometric mean of three principal values that run from 150 to 190. That is an exchange stiffness A of 2.2 pJ/m.", "With the same couplings, quantum spins that all had one S would have mean-field and Curie–Weiss temperatures (S + 1)/S times as large as these classical ones. But the model's moments differ in size, and if the real spins do too, no such factor holds."]}, "run_times": {"this_property": ["r²SCAN+U single point, 24 runs (spin-polarised): from 20 s (20 atoms, 36 k-points) to 2.3 min (40 atoms, 18 k-points) on 16 vCPUs, summing to 25 min.", "r²SCAN+U single point, 2 runs (20 atoms, 36 k-points, spin-polarised): 32 to 54 s each on 4 vCPUs (Intel Xeon).", "UppASD, classical Heisenberg Monte Carlo temperature scan with the model's ground state and spin waves (4 spins and 36 couplings per cell, supercells of some thousands of spins): 19 s on 16 vCPUs (AMD EPYC).", "Together these used 6.9 vCPU-hours."]}}